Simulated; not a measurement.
{"series": "H that takes the H off one passivated site (at H101, a dangling bond on As, backed by three Ga) in a stack of HfO₂ on GaAs(110), by that H", "what_changes": "that H", "about": "These values are gathered from the members' own records, and the series may have further members that aren't given here. A pair of members is compared in the methods that have both. The methods disagree on it if two put it in opposite orders, each by more than any stated margin, and it's otherwise too close to tell if one is within that margin. Signs are counted likewise. A percentage is null where the mean size is within the margin. Agreement between methods doesn't show that they're right.", "quantities": [{"quantity": "the barrier from the start, in eV", "methods_and_checks": ["Plane-wave PAW DFT, with waves that fade out about a cutoff of 510 eV and end at 561, the one k-point (¼, ¼, ¼) and 0.01 eV of Gaussian smearing. A learned potential proposed each route, and r²SCAN and HSE06 each relaxed its ends and its elastic band, unless a member's note says otherwise. The other hybrids are single points on HSE06's path, and the other functionals on r²SCAN's. Each member has its own lowest route, so the partner atoms can differ, as well as what the series changes. A route has a start and an end. Each is this route's own local minimum, with the reactants or the products side by side, and their lowest form can lie well under it. A site alone was relaxed once from the clean stack's structure, with no search for lower forms. Against 10 measured activation energies of H₂'s reaction with dangling bonds and of the H's loss, with zero-point terms, HSE06 was 0.35 eV off on average (16% of their size). That missed our marks, but beat predicting no change between like cases. The others' mean misses were: HISS 0.36 eV (17%), r²SCAN 0.39 eV (18%). At the Si and Ge of a channel, its barriers counted from H₂ in the gas were on average 0.33 eV too low (21%), and its energies to free an H atom 0.48 eV too high (18%). Some of the measured barriers count from H₂ dissolved in the oxide, which could move that first error by 0.1 eV (6%) either way. Those are all in Si, SiGe, SiC or SiO₂, and no other material's, passivant's or step's energy was checked. For HfO₂ on GaAs(110), the HSE06 barrier for holes from GaAs into amorphous HfO₂, as a mean over its interfaces, is 0.92 eV (38%) over the median of 3 laboratories' measurements, which span 0.8 eV. For HfO₂ on GaAs(110), the HSE06 barrier for electrons from the valence edge of GaAs into amorphous HfO₂, as a mean over its interfaces, is 1.04 eV (32%) under one laboratory's measurement. On HfO₂ on GaAs(110): Its faces' As was allowed to bond to the film's metal but not to O, which sets a large dipole. One As atom there is threefold. In HSE06 the film's bands, and probably its defects' levels with them, lie 1.1 eV lower against the channel than on a cation-terminated (001) face, and the barrier for electrons is 1.0 eV in place of 2.1."], "members": [{"member": "H in a bond of the channel, with the charge +1", "note": "The step is As–H + H in a bond of the channel → bare As + H₂, in a cell of charge +1. In HSE06 As93 doesn't end bare, but bonded to Hf131 too. In HSE06 and r²SCAN H219 starts on As95 alone, and not midway in a bond. In r²SCAN another route's end, with the products placed otherwise, lies 0.18 eV under this one's, so the barrier from there is that much higher.", "HSE06": 1.95, "HISS": 2.31, "r²SCAN": 1.68}, {"member": "a proton on an anion", "note": "The step is As–H + H on an anion → bare As + H₂, in a cell of charge +1. The two functionals' paths differ, so only the values on r²SCAN's, whose climbed top is the lower, are given here. In HSE06 As93 doesn't end bare, but bonded to Hf131 too. In HSE06 the program warned that an end may lie above its minimum, which would make the barrier from it too low. In HSE06 the path passes a well of at least 0.84 eV, so it is more than one step, and only one of its tops was climbed. In HSE06 the path dips at least 0.84 eV under its end on that side of the top, so the barrier from that dip is higher. HSE06's band came to another top than r²SCAN's, with an atom over 0.7 Å away. So their barriers differ by the route as well as by the functional, and the top's vibrations aren't those of HSE06's.", "r²SCAN": 1.54}]}]}